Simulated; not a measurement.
{"formula": "AgIn3P2Te2", "space_group": "P-4m2", "property": "band gap", "method": {"name": "HSE06, without phonons or spin–orbit coupling, but for the values that name the coupling", "program": "dft", "known_error": "In our tests on 80 compounds of Cu or Ag, HSE06 missed the measured gap by 0.35 eV on average, and was usually too narrow."}, "notes": ["The change that spin–orbit coupling makes to the gap is from HSE06 made self-consistent with it.", "The remaining notes are on the crystal's structure and ground state.", "The ground state's two gaps alone don't show whether spin–orbit coupling has inverted the bands."], "values": {"band_gap_eV": 0.73, "gap_type": "direct", "valence_top_at": "Γ", "conduction_bottom_at": "Γ", "least_direct_gap_eV": 0.73, "band_gap_with_spin_orbit_eV": 0.57, "least_direct_gap_with_spin_orbit_eV": 0.57}, "structure": {"cell": {"a": 4.299, "c": 12.637}, "sites": [["Ag", "1a", 0, 0, 0], ["In", "1d", 0, 0, 0.5], ["In", "2f", 0.5, 0.5, 0.2754], ["P", "2g", 0, 0.5, 0.3876], ["Te", "2g", 0, 0.5, 0.8642]], "relaxed_in": "r²SCAN+rVV10", "starting_structure": "a calculated one, made by putting other elements into a structure from the Materials Project or the Crystallography Open Database and relaxing it with the learned potential PET-OMat"}, "ground_state": {"method": "r²SCAN+rVV10", "program": "dft", "energy_above_hull_meV_per_atom": 25, "band_gap_eV": 0.33, "band_gap_with_spin_orbit_eV": 0.21, "magnetic_order": "none"}, "run_times": {"this_property": ["HSE06 single point with band energies, 2 runs (8 atoms, bands at 4 k-points): 76 s (50 k-points) and 2.9 min (147 k-points) on 16 vCPUs (AMD EPYC).", "HSE06 single point, 2 runs (8 atoms): 38 s (50 k-points) and 79 s (147 k-points) on 16 vCPUs.", "HSE06+SOC single point (8 atoms, 50 k-points): 3.8 min on 16 vCPUs (Intel Xeon).", "HSE06+SOC single point with band energies (8 atoms, 50 k-points, bands at 3 k-points): 6.0 min on 16 vCPUs (Intel Xeon).", "Together these used 4.2 vCPU-hours."]}}